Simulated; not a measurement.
{"formula": "K3Ni2F7", "space_group": "I4/mmm", "property": "quasiparticle band gap", "method": {"name": "G₀W₀ from r²SCAN, without phonons or spin–orbit coupling, but for the values that name the coupling", "program": "VASP 6.6.1", "known_error": "In our tests on 16 magnetic insulators of 3d metals, G₀W₀ from r²SCAN missed the measured gap, mostly an optical one, by 0.35 eV on average and by 1.1 at worst, and was usually too narrow."}, "notes": ["The d orbitals of Ni are filled as in the ground state, but neither r²SCAN nor G₀W₀ has a U.", "Whether the gap is direct is judged in the zone of the magnetic cell, which is twice as large as the crystal's primitive cell and folds its bands.", "In our tests from r²SCAN on three crystals with straight Ni–O–Ni or Ni–F–Ni links, finding the basis's effect with parallel spins left the gap 0.2 to 0.35 eV too narrow.", "Excitations within a partly filled d shell can absorb light far below this gap.", "VASP gives the quasiparticle levels, in the ground state's magnetic order, and our own scripts extrapolate them in k-points and basis and interpolate them between k-points.", "The remaining notes are on the crystal's structure and ground state.", "r²SCAN+U can choose the wrong magnetic order, or give one to a crystal that really has none."], "structure": {"cell": {"a": 4.015, "c": 21.018}, "sites": [["K", "2a", 0, 0, 0], ["K", "4e", 0, 0, 0.1845], ["Ni", "4e", 0, 0, 0.4038], ["F", "2b", 0, 0, 0.5], ["F", "4e", 0, 0, 0.3089], ["F", "8g", 0, 0.5, 0.095]], "relaxed_in": "r²SCAN+U (U = 2.4 eV on Ni)", "starting_structure": "a calculated one from the Materials Project"}, "values": {"band_gap_eV": 7.15, "gap_type": "indirect, but nearly direct", "least_direct_gap_eV": 7.27, "numerical_error_eV": 0.23, "band_gap_with_spin_orbit_eV": 7.11, "band_gap_in_r²SCAN_eV": 3.37, "quasiparticle_weight_at_valence_top": 0.71, "quasiparticle_weight_at_conduction_bottom": 0.87}, "ground_state": {"method": "r²SCAN+U", "program": "our DFT code", "energy_above_hull_meV_per_atom": 0, "band_gap_eV": 5.2, "magnetic_order": "antiferromagnetic"}, "notes_on_the_results": {"notes": ["In r²SCAN+U the valence-band top lies elsewhere.", "In r²SCAN+U the conduction-band bottom lies elsewhere.", "By their charge within the atoms' spheres, the states at the top are 84% Ni d and 10% F p, and those at the bottom 10% F s and 10% Ni s. At the bottom, most of the charge lies between the spheres. An empty d level lies within the error of the bottom, so which kind of state is lowest is too close to tell. In these runs r²SCAN's own gap is 3.37 eV, and these two states lie 4.94 eV apart in it. The electrons' permittivity ε∞, in the RPA on r²SCAN's orbitals, is 2.2 on the finest mesh, and 2.1 on the one before. The quasiparticles' weights Z are 0.71 at the top and 0.87 at the bottom.", "Convergence: meshes of 4 and 8 k-points, with the screening and the empty bands cut off at 100 eV, put the two edge states 6.94 eV apart. Extrapolating the mesh changes that by +0.03 eV, and extrapolating the basis by +0.18 eV. These steps are numerical, and only their sum is G₀W₀'s gap. The basis's effect was found on a coarse mesh, in the chemical cell with parallel spins, with cutoffs of up to 340 eV, and carried to these states by a fit on their orbitals. The gap's numerical error is about ±0.23 eV, mostly from the basis.", "With spin–orbit coupling and the spins along c, the gap is 7.11 eV. The shifts are those of like states in self-consistent r²SCAN+U, at the edges' k-points and others near them in energy. That run has a U of 4 eV, starts from the collinear filling of the d orbitals, and tries no other."]}, "run_times": {"this_property": ["VASP, G₀W₀@r²SCAN quasiparticle energies with ground states in r²SCAN+U and r²SCAN, 2 runs (100 eV screening cutoff, spin-polarised): 6.0 min (12 atoms, 9 k-points, 448 bands) and 21 min (24 atoms, 4 k-points, 880 bands) on 16 vCPUs.", "VASP, G₀W₀@r²SCAN quasiparticle energies with ground states in r²SCAN+U and r²SCAN, 3 runs (spin-polarised): from 34 min (24 atoms, 2×2×2 k-mesh, 896 bands, 100 eV screening cutoff) to 2.1 h (12 atoms, 9 k-points, 2,464 bands, 340 eV screening cutoff) on 32 vCPUs (AMD EPYC), summing to 3.3 h.", "VASP, r²SCAN+U band energies with and without spin–orbit coupling, including ground states in r²SCAN+U and r²SCAN (24 atoms, 4 k-points, spin-polarised): 26 min on 16 vCPUs (AMD EPYC).", "Together these used 121 vCPU-hours."]}}